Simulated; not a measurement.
{"material": "amorphous Ta₀.₈Ca₀.₂O₂.₂ on GaN", "family": "amorphous insulators on GaN and silicon carbide", "design": {"channel": "GaN", "host": "Ta", "guest": "Ca", "share": 0.2, "nitrogen": 0}, "what": "one cell of amorphous Ta₀.₈Ca₀.₂O₂.₂", "formula": "Ca6Ta24O66", "method": "Quenched from the melt with the learned potential PET-MAD, which also gave the vibrations, and relaxed with its cell in r²SCAN (our DFT code). The gap with vibrations is from one snapshot, so its difference from the gap at rest is noisy. A gap is at Γ. It passes over one filled level for every 20 anions, and up to as many empty ones that are spread over fewer than ten atoms. The optical permittivity is from r²SCAN in VASP.", "check_against_measurements": {"summary": "Barriers for holes were compared with 18 photoemission values from three groups, mostly of simple oxides on GaN. A change of insulator within one group's values was 0.63 eV off, against 1.03 eV for predicting no change, but among the metal oxides alone it was hardly better than predicting no change. Barriers for electrons failed the same check (1.6 eV off, no better than no change), and oxynitrides, the interface's own dipole and the other properties are unchecked.", "properties": {"barrier for holes": {"bar": "missed, with an error in a change of 0.63 eV, where 0.5 was allowed and predicting no change gives 1.03", "least_change_taken_as_resolved": "0.65 eV"}}, "failed": {"barrier for electrons": "an error in a change of 1.63 eV, against a bar of 0.50 and 1.60 for predicting no change"}}, "known_limit": "Against 12 measured cases on GaN and SiC, ten of this method's conduction edges were within about 0.8 eV, as often high as low. MgO's was about 3 eV too low, and that of an oxide of Al and Ti 1.5 eV too high. So a change in the barrier for electrons between insulators was no better than predicting none.", "caveats": ["By our own rule, a cell is partly crystallised if its cations' strongest Bragg peak is over half a perfect crystal's. Glassy ones have 0.15 to 0.4 of it, and some lie between.", "The hybrid's gaps of these glasses can miss those of real films by about 2 eV either way. Silica's is 9.9 eV against a measured 8.9 (Afanas'ev and Stesmans, 2000), and MgO's barriers on GaN are 2.3 eV for holes and 0.1 for electrons, against a measured 1.2 and 2.8 (Supardan and colleagues, 2019)."], "quench_ps": 14.7, "partly_crystallised": false, "density_g_cm3": 6.762, "optical_permittivity_zz": 3.86, "gap_ev": {"r2scan": 3.954, "hse06": 5.015, "dielectric_dependent_pbe0": 5.867, "dielectric_dependent_pbe0_with_vibrations": 5.508}, "cations": {"Ca": {"anions_around": 6.0, "median_bond_angstrom": 2.35}, "Ta": {"anions_around": 5.583, "median_bond_angstrom": 1.962}}, "largest_force_left_ev_angstrom": 0.043, "structure_from_learned_potential": {"lattice_angstrom": [[11.216, 0.0, 0.0], [0.0, 11.216, 0.0], [0.0, 0.0, 11.216]], "sites_fractional": [["O", 0.6594, 0.3227, 0.9201], ["O", 0.0421, 0.5229, 0.5387], ["Ca", 0.1825, 0.7103, 0.168], ["Ta", 0.9836, 0.8797, 0.9998], ["O", 0.5554, 0.1339, 0.6012], ["O", 0.6176, 0.988, 0.366], ["O", 0.1375, 0.1767, 0.2432], ["O", 0.3746, 0.7177, 0.2593], ["Ta", 0.5191, 0.6764, 0.7698], ["Ta", 0.4052, 0.1762, 0.6248], ["O", 0.9811, 0.6859, 0.8323], ["Ta", 0.9404, 0.5827, 0.9721], ["O", 0.1614, 0.5368, 0.75], ["Ca", 0.2604, 0.9685, 0.435], ["O", 0.9641, 0.0009, 0.114], ["O", 0.0849, 0.6, 0.3042], ["Ta", 0.7785, 0.7092, 0.6034], ["O", 0.1883, 0.216, 0.6839], ["O", 0.1497, 0.3189, 0.4475], ["O", 0.1361, 0.8477, 0.0236], ["Ta", 0.8388, 0.3767, 0.1868], ["O", 0.6829, 0.7119, 0.7439], ["O", 0.9529, 0.4622, 0.8365], ["Ta", 0.4823, 0.7287, 0.0944], ["Ta", 0.2687, 0.8943, 0.7183], ["O", 0.2191, 0.0112, 0.8164], ["Ca", 0.5581, 0.9334, 0.5493], ["O", 0.2502, 0.3564, 0.9013], ["O", 0.3897, 0.1945, 0.7955], ["O", 0.9543, 0.3107, 0.5826], ["O", 0.5042, 0.6246, 0.5968], ["O", 0.4029, 0.5579, 0.8251], ["Ca", 0.4618, 0.3679, 0.8894], ["Ta", 0.2204, 0.2031, 0.8602], ["Ta", 0.7624, 0.4241, 0.8114], ["O", 0.5804, 0.7426, 0.398], ["O", 0.8281, 0.5281, 0.6713], ["Ta", 0.4202, 0.6834, 0.4178], ["O", 0.9462, 0.4761, 0.1067], ["O", 0.9066, 0.7354, 0.0492], ["Ta", 0.2444, 0.6022, 0.8845], ["Ta", 0.9107, 0.1267, 0.8133], ["Ta", 0.0314, 0.0437, 0.2695], ["Ta", 0.6954, 0.6699, 0.2968], ["O", 0.9443, 0.7228, 0.6142], ["O", 0.548, 0.7078, 0.9429], ["O", 0.8744, 0.0088, 0.3342], ["O", 0.1176, 0.5857, 0.9984], ["O", 0.2369, 0.7517, 0.8193], ["O", 0.6704, 0.3681, 0.5105], ["O", 0.0462, 0.1895, 0.8841], ["O", 0.5061, 0.5086, 0.3913], ["O", 0.8302, 0.2744, 0.7736], ["O", 0.4464, 0.4173, 0.0852], ["Ta", 0.696, 0.1852, 0.0243], ["Ca", 0.8508, 0.4366, 0.4706], ["O", 0.4444, 0.8175, 0.7353], ["O", 0.6625, 0.323, 0.173], ["Ta", 0.2725, 0.2518, 0.324], ["O", 0.7084, 0.0508, 0.1365], ["O", 0.9439, 0.9574, 0.8573], ["O", 0.7629, 0.5115, 0.269], ["O", 0.2472, 0.4148, 0.2843], ["O", 0.6106, 0.4666, 0.7338], ["O", 0.0673, 0.0785, 0.4468], ["O", 0.4204, 0.3514, 0.5963], ["O", 0.4387, 0.2948, 0.2956], ["O", 0.3479, 0.0869, 0.2498], ["O", 0.8466, 0.2484, 0.0701], ["O", 0.3817, 0.8232, 0.4898], ["O", 0.1556, 0.8832, 0.6011], ["O", 0.7577, 0.0962, 0.8989], ["O", 0.5189, 0.1553, 0.0423], ["O", 0.7738, 0.5346, 0.9414], ["O", 0.7567, 0.8655, 0.5623], ["Ta", 0.3939, 0.0597, 0.0956], ["Ta", 0.0015, 0.5716, 0.7035], ["O", 0.814, 0.785, 0.298], ["O", 0.9596, 0.0897, 0.6588], ["O", 0.3619, 0.0072, 0.6238], ["Ta", 0.1561, 0.503, 0.409], ["O", 0.5672, 0.5964, 0.1827], ["Ta", 0.072, 0.21, 0.5608], ["Ta", 0.727, 0.9428, 0.2619], ["O", 0.2692, 0.1247, 0.0116], ["Ca", 0.9589, 0.9224, 0.5408], ["O", 0.748, 0.619, 0.4655], ["O", 0.3142, 0.1686, 0.4681], ["O", 0.6313, 0.8067, 0.1799], ["O", 0.4261, 0.8964, 0.0788], ["Ta", 0.545, 0.4525, 0.5577], ["O", 0.3385, 0.6593, 0.0346], ["O", 0.124, 0.9128, 0.2859], ["O", 0.2829, 0.5892, 0.4711], ["Ta", 0.5272, 0.4166, 0.2206], ["O", 0.9113, 0.3159, 0.3142]]}, "structure_after_r2scan": {"lattice_angstrom": [[11.561, -0.023, -0.178], [-0.023, 10.724, -0.235], [-0.178, -0.235, 11.177]], "sites_fractional": [["O", 0.6591, 0.3198, 0.9123], ["O", 0.0357, 0.5494, 0.537], ["Ca", 0.1907, 0.7066, 0.1677], ["Ta", 0.0011, 0.8656, 0.9792], ["O", 0.5413, 0.1324, 0.6134], ["O", 0.6461, 0.0123, 0.3386], ["O", 0.1507, 0.1752, 0.2467], ["O", 0.382, 0.7105, 0.2591], ["Ta", 0.5096, 0.6809, 0.7718], ["Ta", 0.395, 0.1757, 0.633], ["O", 0.9811, 0.7005, 0.8511], ["Ta", 0.9442, 0.5778, 0.9882], ["O", 0.141, 0.525, 0.7488], ["Ca", 0.2437, 0.9605, 0.4524], ["O", 0.987, 0.0014, 0.0982], ["O", 0.0905, 0.6041, 0.3029], ["Ta", 0.7679, 0.7224, 0.6126], ["O", 0.191, 0.2228, 0.6842], ["O", 0.1522, 0.3288, 0.4523], ["O", 0.1482, 0.8415, 0.0187], ["Ta", 0.8321, 0.3603, 0.1881], ["O", 0.6668, 0.7366, 0.7424], ["O", 0.9442, 0.4678, 0.8399], ["Ta", 0.4764, 0.7176, 0.0963], ["Ta", 0.2544, 0.8871, 0.7316], ["O", 0.2053, 0.0175, 0.827], ["Ca", 0.5778, 0.9551, 0.5105], ["O", 0.2524, 0.3816, 0.9043], ["O", 0.3817, 0.2068, 0.8029], ["O", 0.9666, 0.3353, 0.595], ["O", 0.4984, 0.6316, 0.5943], ["O", 0.3939, 0.556, 0.8106], ["Ca", 0.4678, 0.3771, 0.899], ["Ta", 0.2162, 0.213, 0.8633], ["Ta", 0.7577, 0.43, 0.8132], ["O", 0.5815, 0.757, 0.4031], ["O", 0.8208, 0.5376, 0.6764], ["Ta", 0.4228, 0.6899, 0.4229], ["O", 0.9327, 0.4787, 0.1259], ["O", 0.9207, 0.7405, 0.0645], ["Ta", 0.2399, 0.5752, 0.8846], ["Ta", 0.9161, 0.1318, 0.8072], ["Ta", 0.0415, 0.0393, 0.2586], ["Ta", 0.6796, 0.6613, 0.3039], ["O", 0.9296, 0.7387, 0.6341], ["O", 0.5436, 0.6925, 0.9458], ["O", 0.8897, 0.994, 0.3152], ["O", 0.1143, 0.5736, 0.0012], ["O", 0.2283, 0.737, 0.8213], ["O", 0.6667, 0.3578, 0.5155], ["O", 0.0492, 0.2099, 0.8796], ["O", 0.5196, 0.5198, 0.392], ["O", 0.8269, 0.2791, 0.7655], ["O", 0.4516, 0.3788, 0.1002], ["Ta", 0.6982, 0.1678, 0.0037], ["Ca", 0.8408, 0.4304, 0.4747], ["O", 0.4233, 0.8203, 0.7531], ["O", 0.6658, 0.2892, 0.1687], ["Ta", 0.2837, 0.2557, 0.329], ["O", 0.7309, 0.0227, 0.102], ["O", 0.9557, 0.9638, 0.8477], ["O", 0.7372, 0.4845, 0.2787], ["O", 0.2586, 0.4253, 0.3001], ["O", 0.6076, 0.4788, 0.7345], ["O", 0.0663, 0.0819, 0.4452], ["O", 0.4189, 0.3561, 0.5929], ["O", 0.4524, 0.299, 0.3262], ["O", 0.3651, 0.1039, 0.2376], ["O", 0.8456, 0.2412, 0.0547], ["O", 0.3991, 0.8482, 0.4796], ["O", 0.1492, 0.866, 0.6051], ["O", 0.7611, 0.0884, 0.8709], ["O", 0.5304, 0.1289, 0.0225], ["O", 0.7762, 0.5394, 0.9502], ["O", 0.7594, 0.8802, 0.5568], ["Ta", 0.3975, 0.0609, 0.0841], ["Ta", 0.9907, 0.5808, 0.7079], ["O", 0.806, 0.7653, 0.2946], ["O", 0.964, 0.0988, 0.652], ["O", 0.3365, 0.0091, 0.6388], ["Ta", 0.1554, 0.5179, 0.4194], ["O", 0.5634, 0.5803, 0.1781], ["Ta", 0.074, 0.2221, 0.5621], ["Ta", 0.7415, 0.9334, 0.2411], ["O", 0.2763, 0.1447, 0.0109], ["Ca", 0.9568, 0.9209, 0.5292], ["O", 0.7396, 0.6191, 0.4737], ["O", 0.3114, 0.1644, 0.4698], ["O", 0.6233, 0.7977, 0.1807], ["O", 0.4144, 0.8862, 0.075], ["Ta", 0.546, 0.451, 0.5583], ["O", 0.3388, 0.6345, 0.0329], ["O", 0.1333, 0.9052, 0.2805], ["O", 0.2804, 0.6159, 0.4789], ["Ta", 0.5428, 0.3974, 0.2305], ["O", 0.9062, 0.298, 0.3146]]}, "run_times": ["r²SCAN and HSE06 on the channel's crystal in our DFT code (4 atoms): 11 s on 16 vCPUs (Intel Xeon).", "melt, quench and vibrations of the glass with PET-MAD, 6 runs (96 atoms): 1,748 to 2,634 s each on 4 vCPUs (AMD EPYC).", "r²SCAN relaxation of the glass in our DFT code, 6 runs (96 atoms): 156 to 643 s each on 16 vCPUs (AMD EPYC, Intel Xeon).", "levels of the glass in our DFT code, once with HSE06 and twice with dielectric-dependent PBE0, 6 runs (96 atoms): 288 to 598 s each on 16 vCPUs (Intel Xeon).", "melt and quench of the insulator on the channel with PET-MAD, 10 runs (289 atoms): 1,158 to 1,967 s each on 16 vCPUs (AMD EPYC, Intel Xeon).", "r²SCAN relaxation of the stack in our DFT code, 10 runs (379 atoms): 460 to 1,231 s each on 16 vCPUs (AMD EPYC, Intel Xeon)."]}